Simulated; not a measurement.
{"formula": "Sr2CaBN3", "space_group": "P4/mmm", "property": "point defect", "of": {"defect": "C on N's site", "site": ["N", "2h", 0.5, 0.5, 0.3392]}, "method": {"name": "HSE06 supercell at one k-point, with the atoms held where r²SCAN left them after a search in PBEsol, and corrected for its size", "program": "VASP 6.6.1, with our DFT code for the band gap and the permittivities, and pydefect 0.10.1 for the correction"}, "notes": ["Only the nearest neighbours are listed, so longer bonds may be left out.", "A shallow level's depth isn't the hybrid's own, since the model takes its mass and permittivity from the study in r²SCAN.", "The remaining notes are on the crystal's structure and ground state.", "The gap in r²SCAN is typically 20 to 30% too narrow, by our tests."], "caution": "Some of these results are doubtful; see the notes after them.", "structure": {"cell": {"a": 3.716, "c": 8.379}, "sites": [["Sr", "2g", 0, 0, 0.2849], ["Ca", "1c", 0.5, 0.5, 0], ["B", "1d", 0.5, 0.5, 0.5], ["N", "1a", 0, 0, 0], ["N", "2h", 0.5, 0.5, 0.3392]], "relaxed_in": "r²SCAN", "starting_structure": "a calculated one, made by putting other elements into a structure from the Materials Project or the Crystallography Open Database and relaxing it with the learned potential PET-OMat"}, "values": {"host_band_gap_eV": 1.7, "stable_charges": [0, -1], "transition_levels": [{"charges": "0/-1", "above_valence_band_eV": 0.0, "below_conduction_band_eV": 1.7, "kind": "shallow acceptor"}]}, "ground_state": {"method": "r²SCAN", "program": "our DFT code", "energy_above_hull_meV_per_atom": 18, "magnetic_order": "none"}, "notes_on_the_results": {"notes": ["Charges from +1 to −1 were calculated, in a supercell of 56 atoms whose images lie 10.5 Å apart. There, at one mean-value k-point, away from Γ, VASP relaxed eight defect structures with PBEsol, and then, with r²SCAN, the best at each charge that the defect held. A relaxation stops, often at its first step in the second functional, once it is predicted to gain under 4 meV more in the first or 8 meV in the second, and that gain is counted. One that runs out of steps may have up to 50 meV left. The size correction (after Kumagai and Oba) uses a static permittivity of 24 to 124 by axis. Of two sites it is on the one that is lowest at a charge of −1, by 0.93 eV in PBEsol. Its other charges were started only there, and on another site its levels may differ.", "VASP then ran HSE06 on two of the defect's structures and on the perfect cell, with the atoms held. Those are the states that were stable in r²SCAN or might become so, and the hybrid hasn't tested any other charge. The valence-band top is the perfect cell's highest level, moved by r²SCAN's step from its k-point to the true top, and the gap of 1.7 eV is HSE06's by our DFT code.", "As the Fermi level rises through the gap, the defect's charge goes from 0 to −1. (0/−1) is shallow: no deeper state of its hole was found, and a hydrogen-like model with a calculated band mass of 0.95 free-electron masses binds it by under 0.01 eV. No positive state was found to be stable in the gap.", "Counting from the valence-band top, the study from r²SCAN's energies, in the same gap, has (0/−1) shallow, under 0.01 eV from the valence-band top by a hydrogen-like model.", "At a charge of −1, it has 1 B at 1.42 Å, where N had 1 B at 1.35 Å.", "In HSE06 some of the charge is in a band at a charge of 0, so that state is left out.", "These further numbers aren't settled. A state at a charge of 0 isn't counted, since some of the charge is in a band. If it is counted, then by HSE06's own states, at 0 and −1, (0/−1) lies 0.07 eV above the valence-band top. The energy of so spread a hole depends on the cell. At its one k-point, the perfect crystal's highest filled level lies 0.13 eV below the valence-band top, and the hole gains up to 0.14 eV by exchange with itself."], "on_the_method": {"known_error": "Only two deep acceptors' levels were checked, which were 0.06 and 0.13 eV deeper than measured."}}, "run_times": {"this_property": ["Our DFT code, r²SCAN single point (7 atoms, 72 k-points): 5 s on 4 vCPUs (AMD EPYC).", "Our DFT code, HSE06 single point with band energies (7 atoms, 128 k-points, bands at 1 k-point): 24 s on 16 vCPUs (AMD EPYC).", "Our DFT code, r²SCAN single point with band energies (7 atoms, 216 k-points, bands at 4 k-points): 5 s on 4 vCPUs (AMD EPYC).", "Our DFT code, r²SCAN DFPT Γ-point phonons, permittivity and Born charges with their ground state (7 atoms, 196 k-points, further k-points of its own for the field's response): 16 s on 16 vCPUs (AMD EPYC).", "Our DFT code, r²SCAN DFPT Γ-point phonons with their ground state (7 atoms, 768 k-points): 27 s on 16 vCPUs (AMD EPYC).", "pydefect, finite-size charge corrections, 10 runs: 2 to 4 s each on 4 vCPUs, summing to 29 s.", "Its runs, timed or not, include those on the perfect crystal, and the semilocal search for the defect's structures."]}}